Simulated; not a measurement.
{"formula": "SnBr4·5H2O", "space_group": "C2/c", "property": "orbital make-up of the electronic states", "method": {"name": "r²SCAN+rVV10, with Löwdin's projections of the states", "program": "our DFT code", "known_error": "In our tests on 61 crystals, our DFT code and VASP agreed within 0.05 eV on a centre and 1 point on a share nine times in ten, but another choice of orbitals often changes a share by 10 to 60% of itself, and typically moves a centre by 0.1 eV, or by 0.3 for an early metal's d and 0.7 for a metal's p."}, "notes": ["Our DFT code projects the states on free atoms' orbitals, made orthogonal by Löwdin's method, and our own script averages over energy, so counts and shares are approximate.", "A shell's centre is the mean energy of the middle 80% of its filled states, over all its element's atoms, and its marks are the means around their 10% and 90% points. Its count includes its share of the bonds, so a formally empty shell has one too.", "What a shell has below the lowest energy that is counted, as in the 2s bands of N, O and F, is left out, so its count can be short.", "Energies are from the valence-band top, and states are counted down to −12 eV, or −17 for Sn 5s. A shell may have gaps between its marks, so its centre is a mean and needn't be a level. Weight in a distant band can pull a mark far out, and the centre too.", "The shares of the highest filled and the lowest empty state are means over any states that are degenerate with them. Those within 0.3 eV can differ, since a flatter band nearby can outweigh that state.", "The rest of the states lies in shells that aren't named, such as most elements' outer s, or in no orbital, as between the atoms.", "These states are calculated without spin–orbit coupling, which would split Br 4p and Sn 5p.", "The remaining notes are on the crystal's structure and ground state.", "In a crystal of molecules, the gap in r²SCAN+rVV10 was typically 35 to 45% narrower than by G₀W₀ in our tests."], "structure": {"cell": {"a": 12.698, "b": 9.997, "c": 8.751, "beta": 105.6}, "sites": [["Sn", "4e", 0, 0.2397, 0.25], ["O", "4e", 0, 0.6924, 0.25], ["O", "8f", 0.075, 0.0724, 0.3894], ["O", "8f", 0.1354, 0.1097, 0.7038], ["H", "8f", 0.0312, 0.3665, 0.8388], ["H", "8f", 0.0917, 0.1885, 0.7172], ["H", "8f", 0.1059, 0.0781, 0.5067], ["H", "8f", 0.1103, -0.0047, 0.8362], ["H", "8f", 0.2108, 0.1406, 0.7378], ["Br", "8f", 0.1205, 0.4048, 0.447], ["Br", "8f", 0.1471, 0.2193, 0.098]], "relaxed_in": "r²SCAN+rVV10", "starting_structure": "a measured one from the Crystallography Open Database"}, "values": {"filled_shells": {"Sn 5s": {"electrons_per_atom": 1.0, "centre_eV": -7.5, "lower_mark_eV": -13.9, "upper_mark_eV": -4.3}, "Sn 5p": {"electrons_per_atom": 1.2, "centre_eV": -3.41, "lower_mark_eV": -5.6, "upper_mark_eV": -1.6}, "O 2p": {"electrons_per_atom": 5.0, "centre_eV": -4.4, "lower_mark_eV": -8.0, "upper_mark_eV": -1.7}, "H 1s": {"electrons_per_atom": 0.4, "centre_eV": -7.21, "lower_mark_eV": -8.4, "upper_mark_eV": -4.0}, "Br 4p": {"electrons_per_atom": 5.4, "centre_eV": -0.98, "lower_mark_eV": -3.1, "upper_mark_eV": -0.2}}, "shares_within_0.3_eV_of_the_valence_band_top_percent": {"Br 4p": 96, "O 2p": 3}, "shares_within_0.3_eV_of_the_conduction_band_bottom_percent": {"Br 4p": 42, "Sn 5s": 41, "O 2p": 5, "H 1s": 2, "Sn 5p": 1, "the rest": 8}, "shares_of_the_highest_filled_state_percent": {"Br 4p": 97, "O 2p": 3}, "shares_of_the_lowest_empty_state_percent": {"Sn 5s": 41, "Br 4p": 39, "H 1s": 5, "O 2p": 5, "the rest": 10}}, "ground_state": {"method": "r²SCAN+rVV10", "program": "our DFT code", "energy_above_hull_meV_per_atom": 0, "magnetic_order": "none"}, "run_times": {"this_property": ["Our DFT code, r²SCAN+rVV10 single point with density of states (40 atoms, 48 k-points, 7×7×7 k-mesh for the density of states): 52 s on 16 vCPUs (AMD EPYC)."]}}